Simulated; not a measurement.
{"formula": "CdZnTe2", "space_group": "P3m1", "property": "point defect", "of": {"defect": "Zn on Cd's site"}, "method": {"name": "HSE06 supercell at one k-point, with the atoms held where r²SCAN+rVV10 left them after a search in PBEsol, and corrected for its size", "program": "VASP 6.6.1, with our DFT code for the band gap and the permittivities, and pydefect 0.10.1 for the correction"}, "notes": ["Charges from +2 to −2 were calculated, in a supercell of 48 atoms whose images lie 11.5 Å apart. There, at one mean-value k-point, away from Γ, VASP relaxed 15 defect structures with PBEsol, and then, with r²SCAN+rVV10, the best at each charge that the defect held. A relaxation stops, often at its first step in the second functional, once it is predicted to gain under 4 meV more in the first or 8 meV in the second, and that gain is counted. One that runs out of steps may have up to 50 meV left. The size correction (after Kumagai and Oba) uses a static permittivity of 10.1 to 10.5 by axis.", "An electron that might trap itself beside it wasn't sought. Only the nearest neighbours are listed, so longer bonds may be left out.", "The remaining notes are on the crystal's structure and ground state.", "The gap in r²SCAN+rVV10 is typically 20 to 30% too narrow, by our tests.", "With spin–orbit coupling a gap in r²SCAN+rVV10 is usually too narrow, so it needn't be nearer the real one than the gap without."], "values": {"host_band_gap_eV": 1.69, "stable_charges": [0], "transition_levels": []}, "structure": {"cell": {"a": 4.434, "c": 7.355}, "sites": [["Cd", "1a", 0, 0, 0], ["Zn", "1b", "1/3", "2/3", 0.4924], ["Te", "1a", 0, 0, 0.3819], ["Te", "1b", "1/3", "2/3", 0.8508]], "relaxed_in": "r²SCAN+rVV10", "starting_structure": "a calculated one from the Alexandria database"}, "ground_state": {"method": "r²SCAN+rVV10", "program": "our DFT code", "energy_above_hull_meV_per_atom": 25, "magnetic_order": "none"}, "notes_on_the_results": {"notes": ["VASP then ran HSE06 on one of the defect's structures and on the perfect cell, with the atoms held. Those are the states that were stable in r²SCAN or might become so, and the hybrid hasn't tested any other charge. The valence-band top is the perfect cell's highest level, moved by r²SCAN's step from its k-point to the true top, and the gap of 1.7 eV is HSE06's by our DFT code. These values leave out spin–orbit coupling, which narrows the ground state's gap by 0.27 eV.", "The defect is neutral at every Fermi level, with no level found in the gap. No positive state was found to be stable in the gap. No negative state was found to be stable in the gap.", "Counting from the valence-band top, the study from r²SCAN+rVV10's energies, in the same gap, has no level in the gap.", "At a charge of 0, it has 4 Te at 2.63 to 2.70 Å, where Cd had 4 Te at 2.79 Å.", "The remaining notes are on the crystal's structure and ground state.", "Another structure of this formula, one from the Materials Project in space group I-42d, lies 22 meV per atom below the crystal."], "on_the_method": {"known_error": "This sort of defect wasn't checked systematically, but donors' levels deeper than 0.1 eV were 0.3 eV from measured ones on average, and anion vacancies' 0.5 eV."}}, "run_times": {"this_property": ["Our DFT code, r²SCAN single point, 2 runs (4 atoms): 3 s (75 k-points) and 6 s (375 k-points) on 4 vCPUs (AMD EPYC).", "Our DFT code, r²SCAN single point with band energies, 2 runs (4 atoms, 75 k-points): 4 s (bands at 7 k-points) and 7 s (bands at 68 k-points) on 4 vCPUs (AMD EPYC).", "Our DFT code, HSE06 single point (4 atoms, 144 k-points): 20 s on 16 vCPUs (AMD EPYC).", "Our DFT code, r²SCAN single point with band energies (4 atoms, 196 k-points, bands at 4 k-points): 6 s on 4 vCPUs (AMD EPYC).", "Our DFT code, r²SCAN DFPT Γ-point phonons, permittivity and Born charges with their ground state (4 atoms, 240 k-points, 756-point k-mesh for the density and further k-points of its own for the field's response): 38 s on 16 vCPUs (AMD EPYC).", "pydefect, finite-size charge corrections, 12 runs: 2 to 3 s each on 4 vCPUs (AMD EPYC), summing to 27 s.", "Its runs, timed or not, include those on the perfect crystal, and the semilocal search for the defect's structures."]}}